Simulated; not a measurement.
{"formula": "TaNbPd2", "space_group": "Pmmm", "property": "orbital make-up of the electronic states", "method": {"name": "r²SCAN, with Löwdin's projections of the states", "program": "our DFT code", "known_error": "In our tests on 61 crystals, our DFT code and VASP agreed within 0.05 eV on a centre and 1 point on a share nine times in ten, but another choice of orbitals often changes a share by 10 to 60% of itself, and typically moves a centre by 0.1 eV, or by 0.3 for an early metal's d and 0.7 for a metal's p."}, "notes": ["Our DFT code projects the states on free atoms' orbitals, made orthogonal by Löwdin's method, and our own script averages over energy, so counts and shares are approximate.", "A shell's centre is the mean energy of the middle 80% of its filled states, over all its element's atoms, and its marks are the means around their 10% and 90% points. Its count includes its share of the bonds, so a formally empty shell has one too.", "Energies are from the Fermi level, and states are counted down to −12 eV, or −17 for Ta 5d and Nb 4d. A shell may have gaps between its marks, so its centre is a mean and needn't be a level. Weight in a distant band can pull a mark far out, and the centre too.", "Densities of states are of both spins, and are converged to about 5%, except beside narrow peaks and in dips. Those at the Fermi level are averaged over about 0.1 eV, so beside a steep edge they take in its tail.", "The rest of the states lies in shells that aren't named, such as most elements' outer s, or in no orbital, as between the atoms. Most metals' empty p shells aren't projected on, so their neighbours' counts and shares take in part of that weight.", "These states are calculated without spin–orbit coupling, which would split Ta 5d."], "structure": {"cell": {"a": 2.798, "b": 4.105, "c": 5.597}, "sites": [["Ta", "1a", 0, 0, 0], ["Nb", "1c", 0, 0, 0.5], ["Pd", "2t", 0.5, 0.5, 0.2488]], "relaxed_in": "r²SCAN", "starting_structure": "a calculated one from the Alexandria database"}, "values": {"filled_shells": {"Ta 5d": {"electrons_per_atom": 3.9, "centre_eV": -2.35, "lower_mark_eV": -5.2, "upper_mark_eV": -0.4}, "Nb 4d": {"electrons_per_atom": 4.2, "centre_eV": -2.23, "lower_mark_eV": -5.1, "upper_mark_eV": -0.4}, "Pd 4d": {"electrons_per_atom": 9.1, "centre_eV": -3.81, "lower_mark_eV": -5.3, "upper_mark_eV": -1.9}}, "states_at_the_fermi_level_per_eV_per_atom": 0.77, "mean_states_per_eV_per_atom_in_ranges_from_the_fermi_level": {"−1.5 to 0 eV": 0.88, "−0.3 to 0 eV": 0.82, "0 to 0.3 eV": 0.61, "0 to 1.5 eV": 0.76}, "shares_at_the_fermi_level_percent": {"Nb 4d": 36, "Ta 5d": 32, "Pd 4d": 22, "the rest": 10}, "states_at_the_fermi_level_per_eV_per_atom_of_its_element": {"Ta 5d": 0.98, "Nb 4d": 1.09, "Pd 4d": 0.34}}, "ground_state": {"method": "r²SCAN", "program": "our DFT code", "energy_above_hull_meV_per_atom": 65, "magnetic_order": "none"}, "notes_on_the_results": {"notes": ["Within 1.5 eV of the Fermi level the density of states, per eV and atom and averaged over about 0.1 eV, is highest (1.07) at +1.30 eV. Within 1.5 eV of the Fermi level it is lowest (0.51) at +0.35 eV."]}, "run_times": {"this_property": ["Our DFT code, r²SCAN single point with density of states (4 atoms, 819 k-points, 4,416-point k-mesh for the density of states): 37 s on 4 vCPUs (AMD EPYC)."]}}